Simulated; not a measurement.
{"formula": "TlTiHF6", "space_group": "P1", "property": "Bader charges", "method": {"name": "r²SCAN, with Bader's analysis of the density", "program": "our DFT code", "known_error": "In our tests on over 100 crystals, our DFT code's and VASP's mean charges of an element differed by 0.01 e in the median, and by about 0.3 e at most, in perchlorates, where our DFT code's match a calculation with all the electrons."}, "notes": ["Sites are numbered by element in the order of the structure's list, and are given only where an element's atoms differ by 0.05 e or more.", "A Bader charge is not an oxidation state: in a salt it's usually smaller, and in an alloy it also counts how the atoms share the space.", "Our own script averages the atoms' charges, and gives any maximum of the density on a bond between two like atoms of a non-metal or metalloid to those atoms.", "The values leave out spin–orbit coupling.", "The remaining notes are on the crystal's structure and ground state.", "The gap of a halide in r²SCAN is typically 25 to 35% too narrow, by our tests."], "caution": "The crystal's structure or ground state is in some doubt; see the notes after the results.", "structure": {"cell": {"a": 4.78, "b": 5.391, "c": 5.338, "alpha": 101.14, "beta": 95.48, "gamma": 97.44}, "sites": [["Tl", "1a", 0, 0, 0], ["Ti", "1a", 0.505, 0.4465, 0.5616], ["H", "1a", 0.0216, 0.6075, 0.3713], ["F", "1a", -0.186, 0.6832, 0.46], ["F", "1a", 0.212, 0.2247, 0.6148], ["F", "1a", 0.2043, 0.5432, 0.2932], ["F", "1a", 0.5753, 0.2224, 0.2785], ["F", "1a", 0.4205, 0.7382, 0.7602], ["F", "1a", 0.7511, 0.3871, 0.8086]], "relaxed_in": "r²SCAN", "starting_structure": "a calculated one from the Alexandria database"}, "values": {"mean_charges_e": {"Tl": 0.95, "Ti": 2.52, "H": 0.74, "F": -0.7}, "charges_of_unlike_sites_e": {"F1": -0.75, "F2": -0.66, "F3": -0.77, "F4": -0.69, "F5": -0.69, "F6": -0.65}, "mean_basin_volumes_Å3": {"Tl": 29.1, "Ti": 6.7, "H": 0.8, "F": 15.9}}, "ground_state": {"method": "r²SCAN", "program": "our DFT code", "energy_above_hull_meV_per_atom": 11, "magnetic_order": "none"}, "notes_on_the_results": {"notes": ["The remaining notes are on the crystal's structure and ground state.", "The crystal's relaxation moved far from the starting structure."]}, "run_times": {"this_property": ["Our DFT code, r²SCAN single point with Bader charges (9 atoms, 315 k-points): 20 s on 16 vCPUs (Intel Xeon)."]}}